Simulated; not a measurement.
{"material": "amorphous SiO₂/largely crystalline HfO₂ with an oxide layer of 75% Ta and 25% Sr", "family": "dipole layers between amorphous silica and largely crystalline hafnia", "design": {"dopant": "Ta", "codopant": "Sr", "share": 25}, "added_cations_1e14_per_cm2": {"Sr": 1.81, "Ta": 5.44}, "method": "Learned potentials made this structure. NEP89 quenched the two films, and PET-MAD relaxed them, and then, with every mass set to 25 u, melted the middle of the stack at 5000 K, held it at 3200 K for 4.5 ps, cooled it to 1400 K in 9 ps and then to 100 K, and relaxed it. r²SCAN at 500 eV (PAW, Γ point, dipole correction) then relaxed it for up to 12 steps, towards 0.12 eV/Å. Atoms tagged 0 stayed where the potentials put them, and those tagged 2 moved as one body. The undoped stacks' and crystalline oxides' values were calculated beforehand in the DFT code, with the same PAW files. A threshold shift is the vacuum step of a blank, which is the same stack with a layer of HfO₂, less this stack's.", "check_against_measurements": "This method missed its check: for six elements, differences between mean shifts were 0.32 V off, where 0.25 was allowed and predicting no change gives 0.44. That supports a large change's direction, and not its size. The other quantities are unchecked. Measured with Sr alone, in other stacks: the most negative of five caps of unknown dose (Kirsch et al., Applied Physics Letters, 2008), whose shifts were 0.25 to 0.6 V in size (Sivasubramani et al., VLSI Symposium 2007).", "limits": "There is no silicon channel, gate metal or fixed charge, and the layer was put at the interface by hand. The potentials have no explicit long-range electrostatics. PET-MAD's energies favour large dipoles more than r²SCAN's do, so it probably exaggerates differences between layers. The slab's free faces can set its gap. The melt's height is fixed by an assumed volume for each oxide, which the added thickness mostly repeats.", "note": "This is one small glass. Its step scatters from glass to glass by 0.6 to 1.2 V, depending on the layer, so only the mean of many is a prediction. A state's shares are as the DFT code divides it among the atoms, and another division would give other shares.", "zero_of_the_shifts": "The blank only adds HfO₂ to HfO₂, which should shift nothing, yet its vacuum step lies 0.26 ± 0.05 V from that of the stack with no layer, for an unknown cause. So the zero of these shifts is unsure by about that much, and those from the blank were mostly more negative than the measured ones.", "threshold_shift_of_all_cells_V": {"mean": -0.465, "standard_error": 0.065, "cells": 127, "mean_from_the_stack_with_no_layer": -0.205}, "r2SCAN": {"vacuum_step_hafnia_less_silica_eV": -1.052, "slab_gap_eV": 4.048, "highest_filled_state_shares": {"O": 0.95, "Si": 0.0, "Hf": 0.05, "Sr": 0.0, "Ta": 0.0}, "lowest_empty_state_shares": {"O": 0.36, "Si": 0.02, "Hf": 0.11, "Sr": 0.02, "Ta": 0.49}, "threshold_shift_V": -0.313, "largest_force_left_eV_per_angstrom": 0.731, "dopants": {"Sr": {"effective_coordination_number": 5.17, "oxygen_bond_angstrom": 2.514, "share_of_its_oxygens_on_Si": 0.27, "share_of_its_oxygens_on_Hf": 0.64}, "Ta": {"effective_coordination_number": 5.1, "oxygen_bond_angstrom": 1.932, "share_of_its_oxygens_on_Si": 0.36, "share_of_its_oxygens_on_Hf": 0.54}}, "Si_O_Si_bridges": 41, "oxygens_on_one_Si": 14, "O_O_bonds": 0}, "structure_from_the_learned_potentials": {"cell_angstrom": [10.5, 10.5, 30.0], "elements": "O O O O O Si Si O Si Si Si Si O O O O O O Si O O O Si O Si Si O Si Si O O O O O O Si O O O O Si O O O O Si Si Si O O O Si Si Si O O O O O O O Si O O O Si O O Si Si O O Hf O O O Hf Hf O O O O Hf O O Hf O O Hf O Hf O O O Hf O O O O O Hf Hf O O O O O O O Hf O O O O O O O Hf Hf Hf Hf O O O O O Hf O O Hf Hf O O Hf Hf O O Hf Hf O Hf Hf O O O O O O Sr Ta O O O O O O O Ta O Ta O Ta O Ta Sr O O Ta O", "tags": "0001110111010010110000111011001110100011000101001010110000100111100011111221121121211121112222111222211222222112111211222111222222121121121112211111111111111111111111111", "positions_angstrom": [[0.65, 7.372, 8.853], [7.923, 1.244, 9.082], [8.606, 9.774, 6.068], [0.112, 8.122, 15.85], [5.956, 7.972, 10.559], [7.289, 7.039, 10.228], [7.054, 9.508, 6.511], [4.233, 1.693, 11.779], [8.29, 2.785, 9.434], [7.036, 8.988, 16.342], [3.577, 5.791, 7.444], [5.533, 8.29, 12.127], [9.646, 9.429, 8.376], [1.666, 3.479, 5.516], [8.833, 7.591, 10.363], [0.365, 2.667, 7.615], [0.666, 3.263, 12.452], [2.163, 7.114, 11.192], [6.63, 6.561, 7.246], [2.725, 1.775, 7.138], [2.504, 6.864, 6.844], [7.392, 6.573, 8.691], [1.656, 10.433, 10.483], [9.756, 2.942, 10.134], [4.447, 2.564, 13.126], [6.426, 0.661, 8.819], [5.555, 0.422, 10.083], [10.335, 3.996, 11.226], [10.016, 9.482, 6.808], [9.395, 3.806, 5.744], [9.446, 9.21, 13.431], [0.756, 5.065, 10.434], [5.061, 9.815, 12.359], [0.58, 0.2, 6.625], [7.398, 5.347, 13.977], [1.262, 1.297, 7.628], [8.175, 3.65, 8.057], [7.003, 2.709, 5.817], [7.249, 3.227, 10.62], [5.29, 3.877, 12.7], [0.353, 3.848, 6.468], [1.536, 0.612, 9.056], [5.041, 6.431, 7.535], [3.178, 9.907, 10.631], [3.737, 4.37, 6.698], [2.53, 7.517, 12.788], [5.783, 1.675, 6.127], [3.136, 2.977, 6.133], [9.134, 4.571, 12.124], [4.432, 2.27, 5.4], [1.578, 1.102, 11.574], [7.929, 3.869, 6.47], [1.68, 6.274, 9.868], [8.128, 9.528, 12.504], [6.676, 9.743, 8.084], [6.801, 7.912, 6.342], [5.627, 1.62, 7.761], [6.175, 0.134, 5.685], [7.338, 1.822, 16.485], [0.434, 5.36, 7.085], [0.163, 8.031, 6.391], [9.543, 9.026, 9.972], [8.556, 9.895, 10.966], [7.053, 8.292, 12.78], [4.213, 7.508, 12.73], [0.928, 6.899, 7.298], [2.892, 5.455, 8.875], [7.207, 5.324, 6.36], [4.463, 0.225, 11.201], [1.607, 2.004, 12.878], [2.886, 2.753, 13.539], [0.51, 9.321, 10.646], [9.268, 1.009, 17.132], [1.57, 0.218, 22.587], [10.315, 8.323, 24.598], [5.277, 6.442, 18.545], [6.306, 8.115, 19.276], [3.318, 1.634, 23.071], [8.403, 7.415, 18.909], [10.397, 1.339, 20.947], [6.819, 0.264, 24.542], [0.592, 6.642, 18.22], [10.316, 6.883, 23.074], [4.956, 5.662, 15.7], [1.51, 3.532, 18.829], [8.458, 5.792, 20.264], [5.066, 7.997, 22.784], [4.609, 9.17, 19.704], [1.429, 0.19, 20.28], [5.872, 8.876, 17.438], [5.067, 9.471, 24.172], [8.578, 5.469, 22.588], [3.317, 0.265, 24.544], [8.564, 7.995, 22.786], [3.304, 2.656, 19.139], [3.287, 1.167, 20.874], [8.24, 1.851, 18.812], [6.813, 8.323, 24.6], [5.067, 2.749, 22.78], [6.818, 5.514, 24.543], [5.067, 4.22, 24.171], [1.617, 6.825, 20.108], [1.458, 8.749, 19.587], [10.32, 5.514, 24.548], [3.317, 5.516, 24.546], [3.318, 8.325, 24.598], [8.578, 0.217, 22.588], [1.569, 5.468, 22.588], [10.319, 0.263, 24.546], [10.016, 8.421, 17.947], [10.3, 5.318, 15.982], [8.567, 2.746, 22.785], [3.441, 6.862, 21.038], [6.661, 6.769, 20.877], [5.161, 1.565, 18.829], [1.566, 7.996, 22.787], [4.566, 3.839, 17.878], [1.369, 6.551, 15.632], [3.316, 6.885, 23.073], [6.815, 6.884, 23.074], [1.567, 9.47, 24.173], [2.233, 0.904, 18.648], [6.78, 4.409, 19.773], [9.889, 10.213, 19.022], [5.072, 0.222, 22.587], [10.319, 3.073, 24.595], [8.568, 9.469, 24.173], [6.815, 3.075, 24.597], [1.57, 2.746, 22.784], [1.57, 4.219, 24.173], [8.534, 0.656, 20.408], [3.319, 3.074, 24.597], [7.108, 9.73, 20.162], [4.832, 5.417, 20.42], [6.816, 1.636, 23.072], [10.26, 6.615, 20.916], [8.4, 9.499, 17.076], [8.57, 4.22, 24.172], [5.237, 0.373, 20.494], [6.822, 1.594, 21.017], [6.619, 3.049, 18.262], [10.318, 1.633, 23.071], [5.068, 5.47, 22.586], [2.955, 5.669, 19.058], [0.467, 10.361, 16.546], [7.622, 2.848, 13.654], [0.965, 1.082, 14.044], [1.769, 8.833, 13.564], [3.512, 9.616, 17.499], [7.057, 1.254, 14.609], [5.22, 1.786, 14.324], [7.289, 4.456, 16.882], [6.503, 9.948, 15.202], [10.183, 2.806, 16.89], [2.18, 4.881, 16.642], [9.121, 0.733, 15.072], [3.001, 7.336, 16.674], [6.788, 5.723, 15.641], [3.915, 3.735, 20.64], [0.239, 9.876, 14.654], [7.414, 7.466, 15.906], [7.151, 4.233, 12.245], [6.971, 5.824, 11.242], [0.292, 4.408, 17.716], [9.737, 3.505, 14.516], [9.426, 4.624, 18.982], [7.479, 0.408, 12.963], [3.813, 5.682, 17.355], [2.023, 6.324, 13.783]]}, "structure_after_r2SCAN": {"cell_angstrom": [10.5, 10.5, 30.0], "elements": "O O O O O Si Si O Si Si Si Si O O O O O O Si O O O Si O Si Si O Si Si O O O O O O Si O O O O Si O O O O Si Si Si O O O Si Si Si O O O O O O O Si O O O Si O O Si Si O O Hf O O O Hf Hf O O O O Hf O O Hf O O Hf O Hf O O O Hf O O O O O Hf Hf O O O O O O O Hf O O O O O O O Hf Hf Hf Hf O O O O O Hf O O Hf Hf O O Hf Hf O O Hf Hf O Hf Hf O O O O O O Sr Ta O O O O O O O Ta O Ta O Ta O Ta Sr O O Ta O", "tags": "0001110111010010110000111011001110100011000101001010110000100111100011111221121121211121112222111222211222222112111211222111222222121121121112211111111111111111111111111", "positions_angstrom": [[0.65, 7.372, 8.853], [7.923, 1.244, 9.082], [8.606, 9.774, 6.068], [0.257, 8.601, 15.776], [6.088, 8.211, 10.498], [7.331, 7.182, 10.175], [7.054, 9.508, 6.511], [4.263, 1.79, 11.745], [8.275, 2.792, 9.429], [7.239, 9.388, 16.232], [3.577, 5.791, 7.444], [5.66, 8.415, 12.083], [9.646, 9.429, 8.376], [1.666, 3.479, 5.516], [8.883, 7.651, 10.338], [0.365, 2.667, 7.615], [0.528, 3.263, 12.48], [2.294, 7.061, 11.11], [6.63, 6.561, 7.246], [2.725, 1.775, 7.138], [2.504, 6.864, 6.844], [7.392, 6.573, 8.691], [1.674, 10.495, 10.501], [9.741, 2.92, 10.125], [4.434, 2.786, 13.004], [6.426, 0.661, 8.819], [5.577, 0.457, 10.105], [10.321, 4.008, 11.175], [10.016, 9.482, 6.808], [9.395, 3.806, 5.744], [9.535, 9.502, 13.398], [0.811, 5.022, 10.405], [5.071, 9.894, 12.403], [0.58, 0.2, 6.625], [7.506, 5.636, 13.823], [1.262, 1.297, 7.628], [8.175, 3.65, 8.057], [7.003, 2.709, 5.817], [7.23, 3.332, 10.565], [5.28, 4.078, 12.564], [0.353, 3.848, 6.468], [1.536, 0.612, 9.056], [5.041, 6.431, 7.535], [3.191, 9.989, 10.688], [3.737, 4.37, 6.698], [2.763, 7.306, 12.696], [5.783, 1.675, 6.127], [3.136, 2.977, 6.133], [9.132, 4.746, 11.944], [4.432, 2.27, 5.4], [1.549, 1.263, 11.47], [7.929, 3.869, 6.47], [1.705, 6.251, 9.837], [8.209, 9.773, 12.48], [6.676, 9.743, 8.084], [6.801, 7.912, 6.342], [5.627, 1.62, 7.761], [6.175, 0.134, 5.685], [7.48, 2.15, 16.259], [0.434, 5.36, 7.085], [0.163, 8.031, 6.391], [9.602, 9.076, 9.976], [8.632, 9.994, 10.921], [7.163, 8.512, 12.757], [4.43, 7.464, 12.582], [0.928, 6.899, 7.298], [2.892, 5.455, 8.875], [7.207, 5.324, 6.36], [4.484, 0.297, 11.23], [1.637, 2.117, 12.804], [2.874, 2.999, 13.363], [0.57, 9.34, 10.658], [9.394, 1.571, 17.062], [1.692, 0.902, 22.393], [10.437, 9.008, 24.404], [5.373, 7.053, 18.407], [6.418, 8.718, 19.159], [3.44, 2.319, 22.877], [8.509, 8.025, 18.776], [10.515, 2.006, 20.76], [6.941, 0.949, 24.348], [0.697, 7.161, 18.128], [10.438, 7.568, 22.88], [5.126, 6.198, 15.59], [1.605, 4.141, 18.636], [8.6, 6.424, 20.078], [5.188, 8.682, 22.59], [4.715, 9.798, 19.519], [1.51, 0.807, 20.103], [6.048, 9.401, 17.297], [5.189, 10.155, 23.978], [8.7, 6.154, 22.394], [3.439, 0.95, 24.35], [8.686, 8.68, 22.592], [3.393, 3.269, 18.958], [3.39, 1.79, 20.68], [8.347, 2.446, 18.624], [6.935, 9.008, 24.406], [5.189, 3.433, 22.586], [6.94, 6.198, 24.349], [5.189, 4.905, 23.977], [1.74, 7.399, 19.959], [1.529, 9.332, 19.379], [10.442, 6.199, 24.354], [3.439, 6.2, 24.351], [3.44, 9.01, 24.404], [8.7, 0.902, 22.394], [1.691, 6.152, 22.394], [10.441, 0.948, 24.351], [10.22, 8.986, 17.852], [10.464, 5.896, 15.758], [8.689, 3.431, 22.591], [3.572, 7.524, 20.847], [6.788, 7.374, 20.714], [5.254, 2.154, 18.642], [1.688, 8.68, 22.593], [4.678, 4.43, 17.722], [1.593, 7.083, 15.239], [3.438, 7.57, 22.879], [6.937, 7.569, 22.88], [1.689, 10.155, 23.979], [2.323, 1.502, 18.476], [6.856, 5.014, 19.62], [9.963, 10.821, 18.933], [5.194, 0.906, 22.393], [10.441, 3.758, 24.401], [8.69, 10.154, 23.979], [6.937, 3.759, 24.403], [1.692, 3.431, 22.59], [1.692, 4.904, 23.978], [8.637, 1.281, 20.259], [3.441, 3.758, 24.403], [7.204, 10.355, 20.043], [4.927, 6.029, 20.246], [6.938, 2.321, 22.878], [10.367, 7.272, 20.746], [8.582, 10.002, 16.908], [8.692, 4.904, 23.978], [5.343, 0.993, 20.315], [6.922, 2.262, 20.808], [6.702, 3.65, 18.2], [10.44, 2.317, 22.877], [5.19, 6.155, 22.392], [3.078, 6.255, 18.913], [0.55, 10.806, 16.614], [7.664, 3.136, 13.545], [1.405, 1.019, 13.966], [1.959, 8.426, 13.613], [3.61, 10.157, 17.334], [7.048, 1.576, 14.478], [5.213, 2.052, 14.238], [7.407, 4.866, 16.693], [6.7, 10.244, 15.012], [10.273, 3.358, 16.719], [2.308, 5.457, 16.494], [9.373, 1.154, 14.926], [3.127, 7.899, 16.438], [6.941, 6.162, 15.466], [3.994, 4.348, 20.463], [0.169, 10.285, 14.725], [7.636, 7.862, 15.838], [7.146, 4.416, 12.132], [6.906, 6.019, 11.2], [0.404, 5.033, 17.513], [9.691, 4.112, 14.411], [9.504, 5.225, 18.775], [7.583, 0.706, 12.84], [3.902, 6.28, 17.191], [2.379, 6.06, 13.654]]}, "run_times": ["melt and quench of 2 cells with the learned potential PET-MAD, 64 runs (169 atoms): 2,132 to 3,980 s each on 4 vCPUs (AMD EPYC, Intel Xeon).", "r²SCAN relaxation, 128 runs (169 atoms): 130 to 752 s each on 16 vCPUs (AMD EPYC, Intel Xeon).", "HSE06 single point, 4 runs (169 atoms): 419 to 652 s each on 16 vCPUs (AMD EPYC)."]}